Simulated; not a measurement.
{"formula": "KCe2InBr8", "space_group": "P2/m", "property": "relaxed structure and formation energy", "method": {"name": "r²SCAN+U (U = 1 eV on Ce)", "program": "dft", "known_error": "On oxides and halides of Ce and uranium in our tests, it missed measured formation enthalpies by 0.04 eV per atom on average."}, "notes": ["The hull is built from a list of measured and predicted phases of these elements, in the same method. Most of those were relaxed by a learned potential and then loosely by DFT, which in a few left the potential's cell as it was.", "The energies of the metals with a U, and of O₂, F₂ and Cl₂, each have a shift that is fitted to measured formation enthalpies.", "A label such as Br1 counts that element's sites, in the structure's order.", "Our list of phases has no other structure of this formula, so none was compared.", "The electrons with a U may settle in several states, and this is the lowest that a search found in this cell. The moment on Ce is the spin alone, without the orbital moment, which opposes the spin and is usually larger.", "In our tests on UO₂, CeO₂ and CeF₃, the gap in r²SCAN+U was about 1 to 3 eV too narrow (against the measured gaps in Chen and Kaltsoyannis, J. Phys. Chem. C 126, 11426, 2022; Lukens et al., Chemical Science, 2023; and Itoh et al., Journal of Luminescence, 2009).", "r²SCAN+U can choose the wrong magnetic order, or give one to a crystal that really has none."], "caution": "Some of these results are doubtful; see the notes after them.", "values": {"formation_energy_eV_per_atom": -1.91, "energy_above_hull_meV_per_atom": 64, "band_gap_eV": 1.91, "gap_is_direct": true, "least_direct_gap_eV": 1.91, "density_g_per_cm3": 3.73, "volume_Å3_per_atom": 39.82, "magnetic_order": "antiferromagnetic", "kind_of_order_is_decided_in_this_method": false, "net_moment_μB_per_formula_unit": 0.0, "dimensions_of_bonding": 3, "is_polar": false, "nearest_neighbours_Å": {"Ce–Br": 2.86, "In–Br": 3.21, "K–Br": 3.22}, "neighbours": {"K": "6 Br (4 at 3.22 and 2 at 3.40 Å) [KBr₆ octahedron]", "Ce": "6 Br (2 at 2.86, 2 at 2.98 and 2 at 2.99 Å) [CeBr₆ octahedron, angles 81 to 99°]", "In": "6 Br (4 at 3.21 and 2 at 3.40 Å) [InBr₆ octahedron]", "Br1": "2 Ce at 2.99 Å (99° apart) and 1 K at 3.40 Å", "Br2": "2 Ce at 2.98 Å (99° apart) and 1 In at 3.40 Å", "Br3": "1 Ce at 2.86 Å, 1 In at 3.21 Å and 1 K at 3.22 Å"}, "lowest_mixture_of_other_formulas": [{"formula": "CeBr3", "space_group": "P6_3/m", "share_of_atoms": 0.333, "formation_energy_eV_per_atom": -2.246, "structure_is_from": "the Materials Project"}, {"formula": "CeIn2Br5", "space_group": "Pnma", "share_of_atoms": 0.333, "formation_energy_eV_per_atom": -1.519, "structure_is_from": "Alexandria"}, {"formula": "K2CeBr5", "space_group": "Pnma", "share_of_atoms": 0.333, "formation_energy_eV_per_atom": -2.16, "structure_is_from": "the Materials Project"}], "energy_above_that_mixture_meV_per_atom": 64}, "structure": {"cell": {"a": 7.106, "b": 9.066, "c": 7.423, "beta": 92.43}, "sites": [["K", "1a", 0, 0, 0], ["Ce", "2l", 0.5, 0.2504, 0.5], ["In", "1b", 0, 0.5, 0], ["Br", "2m", 0.2722, 0, 0.635], ["Br", "2n", 0.271, 0.5, 0.6332], ["Br", "4o", 0.2737, 0.2505, 0.1724]], "relaxed_in": "r²SCAN+U (U = 1 eV on Ce)", "before_relaxation": {"source": "a calculated one from the Alexandria database", "space_group": "P2/m", "cell": {"a": 7.158, "b": 9.11, "c": 7.597, "beta": 92.59}, "sites": [["K", "1a", 0, 0, 0], ["Ce", "2l", 0.5, 0.2506, 0.5], ["In", "1b", 0, 0.5, 0], ["Br", "2m", 0.2794, 0, 0.6369], ["Br", "2n", 0.279, 0.5, 0.6378], ["Br", "4o", 0.2668, 0.2514, 0.184]]}}, "notes_on_the_results": {"notes": ["DFT reaches this structure both by itself and after a learned potential has taken the relaxation's first steps. No distortion of lower symmetry was looked for, except any that an order of spins or orbitals brings, so the crystal may be unstable against one.", "The lowest orders that were compared lie within 1 meV per magnetic atom of each other, so in this method the crystal would order only below about 10 K, if at all, unless other pairs of spins couple more strongly.", "Through its 6 Br, Ce shares edges with 2 Ce, and corners with 4 In. Through its 6 Br, In shares corners with 8 Ce. That count leaves out K.", "The formation energy is relative to bcc K, Ce's fitted energy, tetragonal In and solid Br₂.", "The magnetic order is undecided, since the lowest states are too close to rank with confidence.", "The gap depends on the order: in r²SCAN+U and on the same k-points, another state, with a net moment of 2.0 μB per formula unit, has a gap that is 0.05 eV narrower.", "Occupations of the f shells' natural orbitals, out of 1 for each spin, with U = 1 eV on Ce: Ce, majority 1.00, 0.04, 0.03 × 2, 0.01 × 3 and minority 0.03, 0.02 × 2, 0.01 × 3, 0.00.", "The band gap is direct, at the zone-boundary point k = (0.5, 0.5, 0). The conduction bands are as low at the zone-boundary point k = (0, 0.5, 0.5), to within 0.01 eV. Here k is in the reciprocal axes of the conventional cell."]}, "run_times": {"relaxation_and_ground_state": ["The learned potential PET-MAD, first guess at the structure, which DFT may not use (12 atoms): 12 s on 4 vCPUs (AMD EPYC).", "r²SCAN+U single point, 11 runs (12 atoms): from 39 s (12 k-points, spin-polarised, light settings) to 2.2 min (24 k-points, spin-polarised) on 4 vCPUs (Intel Xeon), summing to 14 min.", "r²SCAN+U single point, 14 runs (24 atoms, 12 k-points, spin-polarised, light settings): 11 to 40 s each on 16 vCPUs, summing to 5.8 min.", "r²SCAN+U search for the lowest filling of the orbitals, 3 runs (12 atoms, spin-polarised, light settings): from 26 s to 4.3 min (both of those: 8 k-points) on 4 vCPUs (Intel Xeon), summing to 6.0 min.", "r²SCAN+U relaxation, 6 runs (12 atoms, spin-polarised): from 20 s (24 k-points, 2 steps) to 4.5 min (24 k-points, 17 steps) on 16 vCPUs, summing to 13 min.", "r²SCAN+U single point with band energies, 2 runs (12 atoms, 90 k-points, spin-polarised): 79 s (bands at 10 k-points) and 2.2 min (bands at 65 k-points) on 16 vCPUs (Intel Xeon).", "Together these used 7.3 vCPU-hours."]}}